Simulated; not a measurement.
{"formula": "V4MnRu3", "space_group": "P4/mmm", "property": "magnetic moments under pressure", "method": {"name": "r²SCAN, from cells of slightly less and more volume with the shape and atoms relaxed, at 0 K", "program": "dft", "known_error": "In our tests of r²SCAN on three strongly magnetic metals, the net moment's fall with pressure was within 12% of the measured one in two of them, but three times too small in YFe₂, and in 29 crystals whose d ln m/d ln V was 1 or more, another meta-GGA found no magnetic order in half, and typically differed by a factor of two in the rest."}, "notes": ["r²SCAN can give V, Cr or Mn moments that are too large, or that the real metal lacks, and may then make it far too soft. In one test, on ten metals in which a third or more of the atoms were of those elements and had at least 1 μB, three bulk moduli were 24 to 43% below the measured ones, and the rest within 18%.", "The remaining notes are on the crystal's structure and ground state.", "r²SCAN can give a metal moments that are too large, or that the real one lacks, and can choose the wrong order."], "values": {"log_moment_slope_with_log_volume": 3.8, "hydrostatic_bulk_modulus_GPa": 184}, "structure": {"cell": {"a": 2.988, "c": 11.95}, "sites": [["V", "2g", 0, 0, 0.1208], ["V", "2g", 0, 0, 0.3742], ["Mn", "1c", 0.5, 0.5, 0], ["Ru", "1d", 0.5, 0.5, 0.5], ["Ru", "2h", 0.5, 0.5, 0.2496]], "relaxed_in": "r²SCAN", "starting_structure": "a calculated one from the Alexandria database"}, "ground_state": {"method": "r²SCAN", "program": "dft", "energy_above_hull_meV_per_atom": 53, "magnetic_order": "ferrimagnetic"}, "notes_on_the_results": {"notes": ["With 2% less and more volume (steps of 0.02 in ln V), and the shape and atoms relaxed, in the same magnetic order, the pressure changes by +3.81 and −3.55 GPa, which is a bulk modulus of 184 GPa. Each 1% of volume changes a by 0.34% and c by 0.32%.", "The integral of the spin density's size, which is 1.10 μB per atom, changes by −7.99% when squeezed and by +7.23% when stretched, so d ln m/d ln V is 3.80. The net moment changes by −0.058 and +0.055 μB per formula unit."]}, "run_times": {"this_property": ["r²SCAN relaxation in a fixed cell, 7 runs (8 atoms, 864 k-points, spin-polarised): from 15 s (2 steps) to 25 s (4 steps) on 16 vCPUs (AMD EPYC), summing to 2.3 min."]}}